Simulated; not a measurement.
{"formula": "LaNiRh", "space_group": "Imma", "property": "relaxed structure and formation energy", "method": {"name": "r²SCAN", "program": "dft", "known_error": "On alloys and other crystals with few anions or none in our tests, it missed measured formation enthalpies by 0.05 eV per atom and volumes by 1.5% on average. Its competing phases and elements may have used any of our builds. Put on one zero, their energies agreed within 0.13 meV per atom in nine of ten, but about one magnetic run in fifty ended in another state."}, "notes": ["A learned potential took the relaxation's first steps, and DFT finished it. No distortion of lower symmetry was looked for, except any that an order of spins or orbitals brings, so the crystal may be unstable against one.", "The hull is built from a list of measured and predicted phases of these elements, in the same method. Most of those were relaxed by a learned potential and then loosely by DFT, which in a few left the potential's cell as it was.", "In our tests the cohesive energies of 22 transition metals missed by 0.4 eV per atom on average, and a compound carries its elements' errors in proportion.", "The states at the Fermi level are averaged over about 0.1 eV.", "The formation energy is relative to double hcp La, ferromagnetic fcc Ni and fcc Rh.", "Our list of phases has no other structure of this formula, so none was compared."], "structure": {"cell": {"a": 5.094, "b": 5.519, "c": 7.428}, "sites": [["La", "4e", 0, 0.25, 0.6188], ["Ni", "4c", 0.25, 0.25, 0.25], ["Rh", "4a", 0, 0, 0]], "relaxed_in": "r²SCAN", "before_relaxation": {"source": "a calculated one from the Alexandria database", "space_group": "Imma", "cell": {"a": 5.14, "b": 5.553, "c": 7.496}, "sites": [["La", "4e", 0, 0.25, 0.6203], ["Ni", "4c", 0.25, 0.25, 0.25], ["Rh", "4a", 0, 0, 0]]}}, "values": {"formation_energy_eV_per_atom": -0.539, "energy_above_hull_meV_per_atom": 26, "cohesive_energy_eV_per_atom": 5.21, "band_gap_eV": 0.0, "states_at_fermi_level_per_eV_per_atom": 0.65, "unenhanced_sommerfeld_coefficient_mJ_per_K2_per_mol_of_atoms": 1.52, "density_g_per_cm3": 9.56, "volume_Å3_per_atom": 17.4, "magnetic_order": "none", "dimensions_of_bonding": 3, "is_polar": false, "nearest_neighbours_Å": {"Ni–Ni": 2.55, "Ni–Rh": 2.64, "La–Ni": 3.02}, "neighbours": {"La": "6 Ni (2 at 3.02 and 4 at 3.19 Å), 6 Rh (4 at 3.03 and 2 at 3.15 Å) and 4 La (2 at 3.21 and 2 at 3.28 Å)", "Ni": "2 Ni at 2.55 Å, 4 Rh at 2.64 Å and 6 La (2 at 3.02 and 4 at 3.19 Å) [icosahedron]", "Rh": "4 Ni at 2.64 Å, 2 Rh at 2.76 Å and 6 La (4 at 3.03 and 2 at 3.15 Å) [icosahedron]"}, "lowest_mixture_of_other_formulas": [{"formula": "LaNi5", "space_group": "P6/mmm", "share_of_atoms": 0.333, "formation_energy_eV_per_atom": -0.235, "structure_is_from": "the Materials Project"}, {"formula": "LaRh", "space_group": "P6_3/mmc", "share_of_atoms": 0.333, "formation_energy_eV_per_atom": -0.812, "structure_is_from": "Alexandria"}, {"formula": "La2NiRh3", "space_group": "R-3m", "share_of_atoms": 0.333, "formation_energy_eV_per_atom": -0.65, "structure_is_by_analogy": true}], "energy_above_that_mixture_meV_per_atom": 26}, "notes_on_the_results": {"notes": ["The relaxed crystal is itself among the listed phases, one from Alexandria.", "No lower state came from starting with parallel or opposed spins."]}, "run_times": {"relaxation_and_ground_state": ["The learned potential PET-OMat, first guess at the structure, which DFT may not use (6 atoms): 8 s on 4 vCPUs (Intel Xeon).", "r²SCAN single point, 10 runs: from 8 s (6 atoms, 7×7×7 k-mesh, light settings) to 44 s (12 atoms, 192 k-points, spin-polarised, light settings) on 4 vCPUs (AMD EPYC), summing to 3.2 min.", "r²SCAN single point, 2 runs (12 atoms, 192 k-points, spin-polarised, light settings): 16 to 20 s each on 16 vCPUs (AMD EPYC).", "r²SCAN relaxation (6 atoms, 384 k-points, 6 steps): 20 s on 4 vCPUs (AMD EPYC).", "r²SCAN single point with band energies (6 atoms, 8×8×8 k-mesh, bands at 348 k-points): 10 s on 16 vCPUs (AMD EPYC).", "Together these used 27 vCPU-minutes."]}}